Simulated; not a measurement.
{"formula": "Au3SnP7", "space_group": "P2_1/m", "property": "electronic permittivity and Born charges", "method": {"name": "HSE06 perturbation theory, with the ions held, on the structure from r²SCAN", "program": "dft", "known_error": "In our tests of HSE06 on 19 crystals without moments, the electronic permittivity was typically 2% from the measured one, and at worst 35% too low."}, "notes": ["The structure's stability wasn't tested in HSE06.", "The values leave out spin–orbit coupling."], "caution": "Some of these results are doubtful; see the notes after them.", "values": {"electronic_permittivity": null, "refractive_index": null, "principal_refractive_indices": null, "birefringence": null, "reflectance_below_the_gap": null, "electronic_polarisability_Å3_per_formula_unit": null, "electronic_permittivity_tensor": null, "born_charges_e": null}, "structure": {"cell": {"a": 6.331, "b": 11.06, "c": 6.449, "beta": 108.72}, "sites": [["Au", "2e", 0.0715, 0.25, 0.3157], ["Au", "4f", 0.3146, 0.6, 0.6881], ["Sn", "2e", 0.69, 0.25, 0.9585], ["P", "2e", 0.2635, 0.25, 0.7146], ["P", "4f", 0.1653, 0.0788, 0.8337], ["P", "4f", 0.2004, 0.5882, 0.2908], ["P", "4f", 0.2812, 0.0917, 0.195]], "relaxed_in": "r²SCAN", "starting_structure": "a calculated one from the Materials Project"}, "ground_state": {"method": "r²SCAN", "program": "dft", "energy_above_hull_meV_per_atom": 0, "magnetic_order": "none"}, "notes_on_the_results": {"notes": ["The numbers that follow are only as calculated, and are too unsure to count as results. The response to a field didn't converge with the k-points of our usual mesh, and no finer one was run.", "Electronic permittivity ε∞, with the ions held: 15.10 along b, and from 13.60 to 14.02 in the plane of a and c, with a mean of 14.24. Well below the gap and above the vibrations, the mean gives a refractive index of 3.773, and the birefringence is 0.198.", "Born charges in e, as means over directions, with their range over an element's sites: Au +0.02 to +0.28, Sn +3.02, P −0.66 to −0.12.", "Where the gap without exact exchange is narrow or closed, as it is here, HSE06's electronic permittivity can be far off.", "The remaining notes are on the crystal's structure and ground state.", "In r²SCAN, a gap as narrow as this crystal's is often half the real one, or less."]}, "run_times": {"this_property": ["HSE06 single point (22 atoms, 18 k-points): 24 s on 16 vCPUs (AMD EPYC).", "HSE06 DFPT permittivity and Born charges with their ground state (22 atoms, 18 k-points): 26 min on 32 vCPUs (AMD EPYC).", "Together these used 14 vCPU-hours."]}}